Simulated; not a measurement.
{"formula": "Ag2MnSnS4", "space_group": "I-4", "property": "lattice thermal conductivity", "of": {"temperature_K": 600}, "method": {"name": "the phonons' Boltzmann equation with three-phonon, four-phonon and isotope scattering but none by spins, and wave-like tunnelling between branches, on forces from r²SCAN", "program": "The DFT code, phono3py 4.13 and FourPhonon 1.3, with our own scripts for the force constants", "known_error": "In our tests near 300 K, some in PBEsol, crystals that were too anharmonic for this method or had imaginary modes came out at 0.3 to 4 times the measured value."}, "notes": ["The crystal is taken as perfectly ordered, and any mixing of its elements on one kind of site, as in a solid solution, would usually lower the conductivity, and greatly if their masses differ widely.", "The forces are those of the antiferromagnetic state that was calculated, at 0 K. Heat that the spins carry is left out, and so is their scattering of phonons. That scattering would lower the lattice's part, above all where the spins are disordered. In our test at 300 K, MnF₂, MnO and MnTe, and NiO and Fe₂O₃ with a U, came out at 0.7 to 1.4 times their measured conductivities, but Cr₂O₃ at 3.4 times.", "An element's sites are numbered in the order in which the structure lists them.", "Wavevectors q are in the reciprocal axes of the conventional cell.", "The values leave out spin–orbit coupling.", "The remaining notes are on the crystal's structure and ground state.", "r²SCAN can choose the wrong magnetic order, or give one to a crystal that really has none."], "caution": "Some of these results are doubtful; see the notes after them.", "structure": {"cell": {"a": 5.824, "c": 11.134}, "sites": [["Ag", "2a", 0, 0, 0], ["Ag", "2c", 0, 0.5, 0.25], ["Mn", "2b", 0, 0, 0.5], ["Sn", "2d", 0, 0.5, 0.75], ["S", "8g", 0.2285, 0.2505, 0.6239]], "relaxed_in": "r²SCAN", "starting_structure": "a guess, made by putting other elements into another crystal's structure, and relaxing or resizing it with learned potentials"}, "values": {"conductivity_W_per_m_K": null}, "ground_state": {"method": "r²SCAN", "program": "dft", "energy_above_hull_meV_per_atom": 0, "magnetic_order": "antiferromagnetic"}, "notes_on_the_results": {"notes": ["The conductivity isn't settled, since in displacements as large as thermal motion's at 600 K the cubic forces are 34.0% of the harmonic ones, and we trust force constants of the lattice at rest only up to 30%. The fitted force constants give no imaginary phonon.", "Its phonons' widths are on average 11.5% of their frequencies, where we trust this perturbation theory only up to 8%. Without four-phonon scattering, whose calculated rates are unsure once they are so high, the mean width would be 5.5%. The solution itself came to 0.41 W/(m K), as a mean over directions. That and the figures below may be far off, and count as no values. In our tests, crystals that were too anharmonic mostly came out at 0.4 to 0.9 times their measured conductivities, but CuI at 4 times. The force constants were fitted to the forces in 86 randomly displaced supercells, with Born charges found by perturbation theory with PBEsol+U, on the crystal as relaxed in that, with a U of 3.9 eV on Mn.", "By direction, the solution came to 0.41 W/(m K) in the plane of a and b, and 0.41 along c.", "The heat capacity is 1.72 MJ/(m³ K). In displacements as large as classical thermal motion's, the cubic forces are 34% of the harmonic ones. The strongest bonds set that figure, which says little of a loosely held atom. Over all the modes, most of which carry little heat, the phonons' widths are on average 11.5% of their frequencies, and would be 5.5% without four-phonon scattering. Four-phonon collisions make 50% of the scattering of those that carry the heat.", "Half of the heat is carried by phonons below 23 cm⁻¹, and nine tenths below 97, in a spectrum that reaches 357 and whose widest gap runs from 159 to 190. Half is carried by free paths of over 5.4 nm, in modes that hold 0.60% of the heat capacity. Half is carried by phonons that are faster than 1.5 km/s, and half by those that live longer than 3.1 ps. These medians follow whichever modes still carry the heat, so more scattering can raise them.", "By frequency, in steps of 20 cm⁻¹ from zero, the shares of the heat are 38, 30, 12, 3, 8, 2, 1 and 1%, with 5% above 160. By branch, counted from the lowest at each wavevector, the first 6 carry 33, 24, 9, 4, 7 and 3%, and the other 18 together 20%.", "These are the 8 modes with the largest shares of the heat on this mesh of 1,210 wavevectors, each with its number of equivalent wavevectors, its frequency, speed and lifetime, and their joint share: branch 2 at q = (1/11, 0, 0), ×4, 11 cm⁻¹, 2.0 km/s, 27 ps, 5.9%; branch 1 at q = (1/11, 0, 1/5), ×8, 11 cm⁻¹, 1.3 km/s, 31 ps, 5.6%; branch 1 at q = (1/11, 0, 0), ×4, 10 cm⁻¹, 1.9 km/s, 24 ps, 4.8%; branch 2 at q = (1/11, 0, 1/5), ×8, 18 cm⁻¹, 2.0 km/s, 8.4 ps, 3.6%; branch 3 at q = (0, 0, 1/5), ×2, 22 cm⁻¹, 3.5 km/s, 8.4 ps, 3.5%; branch 1 at q = (1/11, 1/11, 1/5), ×8, 14 cm⁻¹, 1.4 km/s, 13 ps, 2.5%; branch 3 at q = (1/11, 0, 0), ×4, 20 cm⁻¹, 3.8 km/s, 3.1 ps, 2.4%; branch 1 at q = (1/11, 1/11, 0), ×4, 9 cm⁻¹, 1.3 km/s, 24 ps, 1.9%. The modes nearest Γ also stand for the longer waves that the mesh misses, so their shares, and those of the lowest frequencies, depend on the mesh. The four-phonon rates are sampled at random, so the lifetime and share of a mode that is scattered mostly that way can be far off.", "It would be 85% higher without four-phonon scattering, the same with one isotope of each element, and the same by relaxation times, which treat every collision as resisting the flow. Tunnelling between modes gives 44% of it, or 0.18 W/(m K), which is left out of the shares of the heat above. Our own correction for the longest sound waves, which phono3py's mesh samples poorly, gives 8% of the conductivity. In grains of 100 nm, whose walls scatter every phonon, it is 0.38 W/(m K), or 93% as much. That includes 0.18 W/(m K) of tunnelling, which was calculated again with the walls' scattering added to the modes' widths. Of the heat in those grains, tunnelling aside, half is carried below 27 cm⁻¹ and nine tenths below 100, and the lowest three branches carry 61%. Tunnelling isn't calculated again for the mean values without four-phonon scattering and with one isotope of each element, but is held at 0.18 W/(m K).", "By the fitted force constants, the lowest optical mode at Γ is 31 cm⁻¹, moving the atoms mostly perpendicular to c, with 80% of its kinetic energy on Ag (42% on Ag2 and 38% on Ag1) and 13% on S; and the lowest mode of the waves that double the cell, at the zone-boundary point q = (0, 0, 1), is 31 cm⁻¹, moving the atoms mostly perpendicular to c, with 84% of its kinetic energy on Ag (48% on Ag2 and 36% on Ag1) and 14% on S. Under 40 cm⁻¹ the fit can be off by tens of cm⁻¹, and can hide a weak instability. A mode can be low because its atoms are heavy, so these shares needn't show which atom is held most loosely.", "At 600 K its phonons are strongly damped. Heat then also shifts their frequencies, which is left out, and can change the value by a third or more.", "A separate calculation of its harmonic spectrum, by frozen waves, found no imaginary mode at its own wavevectors.", "The remaining notes are on the crystal's structure and ground state.", "Without a U, the gap in r²SCAN of a compound with moments on an open d shell can be several times too narrow."]}, "run_times": {"this_property": ["Drawing of randomly displaced supercells: 2 s on 4 vCPUs (AMD EPYC).", "r²SCAN single point, 90 runs (spin-polarised): from 18 s (48 atoms, 6 k-points) to 78 s (80 atoms, 2×2×2 k-mesh) on 16 vCPUs, summing to 57 min.", "PBEsol+U single point, 3 runs (16 atoms, spin-polarised): from 16 s (36 k-points) to 40 s (128 k-points) on 4 vCPUs (AMD EPYC), summing to 94 s.", "PBEsol+U relaxation (16 atoms, 75 k-points, spin-polarised, 5 steps): 17 s on 16 vCPUs (AMD EPYC).", "PBEsol+U single point with band energies (16 atoms, 100 k-points, bands at 72 k-points, spin-polarised): 32 s on 16 vCPUs (AMD EPYC).", "PBEsol+U single point with band energies (16 atoms, 100 k-points, bands at 3 k-points, spin-polarised): 35 s on 4 vCPUs (AMD EPYC).", "PBEsol+U DFPT permittivity and Born charges with their ground state (16 atoms, 100 k-points, further k-points of its own for the field's response, spin-polarised): 2.8 min on 16 vCPUs (AMD EPYC).", "phono3py and FourPhonon, phonon Boltzmann transport with three-phonon scattering and randomly sampled four-phonon processes, after a fit of force constants to given forces (8 atoms, 1,210 three-phonon q-points): 2.3 min on 16 vCPUs (AMD EPYC).", "Together these used 17 vCPU-hours."]}}